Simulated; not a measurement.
{"formula": "CuGeAsTe", "space_group": "R3m", "property": "phonon-limited electrical resistivity", "method": {"name": "Harmonic phonons and their coupling to the electrons by linear response in r²SCAN, without spin–orbit coupling, and then the Boltzmann equation, whose result our own script scales to the converged plasma energy", "program": "dft", "known_error": "In our tests it gave 0.35 to 1.6 times the measured resistivities of 37 compounds, and typically 0.85 times."}, "notes": ["The mesh of phonons stands for a supercell 12 Å wide. The electrons' smearing of 0.4 eV, with which the phonons were calculated, can hide a weak charge-density wave. For the sums over the Fermi surface, the phonons and their coupling were interpolated onto a much denser mesh.", "The resistivity that is given without an axis is the inverse of the conductivity's mean over directions, the mean free path is a mean too, and the plasma energy a root mean square.", "The wire is a square one along the best of three directions at right angles, whose walls scatter every electron diffusely. Wires in other directions may differ: in our two tests on cubic metals, they gave up to 7% more in NiAl, and about twice as much in ReO₃.", "In our tests on 20 superconductors, λ in r²SCAN was typically 1.5 times the value inferred from experiment."], "caution": "Some of these results are doubtful; see the notes after them.", "structure": {"cell": {"a": 4.093, "c": 20.027}, "sites": [["Cu", "3a", 0, 0, 0], ["Ge", "3a", 0, 0, 0.4977], ["As", "3a", 0, 0, 0.1166], ["Te", "3a", 0, 0, 0.6277]], "relaxed_in": "r²SCAN+rVV10", "starting_structure": "a calculated one from the Alexandria database"}, "values": {"resistivity_300K_microohm_cm": 50, "resistivity_by_axis_300K_microohm_cm": {"a": 44, "c": 69}, "resistivity_rise_300K_percent_per_K": 0.36, "resistivity_77K_microohm_cm": 9.0, "resistivity_of_8nm_wire_along_best_of_three_axes_300K_microohm_cm": 85, "current_weighted_mean_free_path_300K_nm": 8.4, "drude_lifetime_300K_fs": 15, "electronic_thermal_conductivity_by_wiedemann_franz_300K_W_per_m_K": 15, "plasma_energy_eV": 2.6, "plasma_energy_by_axis_eV": {"a": 2.7, "c": 2.3}, "root_mean_square_fermi_speed_1e6_m_per_s": 0.51, "states_of_both_spins_at_fermi_level_per_eV_per_atom": 0.24, "electron_phonon_coupling_lambda": 0.27, "transport_electron_phonon_coupling": 0.3, "phonon_energy_below_which_half_of_the_transport_coupling_lies_meV": 12, "phonon_energy_below_which_half_of_the_resistivity_at_77K_lies_meV": 9.1}, "ground_state": {"method": "r²SCAN+rVV10", "program": "dft", "energy_above_hull_meV_per_atom": 50, "magnetic_order": "none"}, "notes_on_the_results": {"notes": ["The values aren't for the structure given, but for the one to which it relaxes again in r²SCAN without dispersion forces, where its volume is 1.4% larger.", "The density of states is averaged over much less than 0.1 eV, and a mean over that range differs from it.", "In μΩ cm, the resistivity is 1207 times the transport coupling, λ_tr, over the square of the plasma energy in eV, times 0.97 for how fully 300 K excites the phonons, and times 0.93 for the rest: the current favours the states that scatter least, and the bands change within kT of the Fermi level. The rise with temperature and the value at 77 K are by Ziman's formula, which at 77 K lay 10 to 80% above the full Boltzmann equation in our tests.", "The mean free path isn't scaled to the converged plasma energy, and its convergence with the mesh for the Fermi surface wasn't checked. With an eighth of the points on the mesh for the Fermi surface, the resistivity comes out within 1%, and the wire's differs by under 1%. The full mesh's density of states is within 3% of the converged one. The phonons' own mesh wasn't refined. At q = (0, 0, 1.5) and q = (0.5, 0, 0.5) in the reciprocal axes of the cell that is given, where a distortion would double the primitive cell, the phonons are merely interpolated, so an instability there could be missed."]}, "run_times": {"this_property": ["r²SCAN single point (4 atoms, 108 k-points): 4 s on 4 vCPUs (Intel Xeon 6975P-C).", "r²SCAN relaxation, 2 runs (4 atoms): 11 s (500 k-points, 6 steps) and 34 s (2,048 k-points, 5 steps) on 4 vCPUs (Intel Xeon).", "r²SCAN DFPT electron–phonon coupling with its ground state, Boltzmann resistivity and Eliashberg equations (4 atoms, 432 k-points, 16-point q-mesh, 8,192-point fine k- and q-mesh): 15 min on 16 vCPUs (Intel Xeon).", "Together these used 4.1 vCPU-hours."]}}